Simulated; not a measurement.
{"material": "amorphous Zr₅₉Hf₃₁Nb₁₀ oxide", "family": "amorphous high-κ oxides", "design": {"base": "Zr", "second": "Hf", "second_percent": 31, "third": "Nb", "third_percent": 10, "fourth": null, "fourth_percent": 0, "nitrogen": 0}, "nominal_atomic_percent": {"Hf": 10.16, "Nb": 3.28, "O": 67.21, "Zr": 19.34}, "method": "One cell of this glass, which learned potentials quenched from the melt and DFT then relaxed. One cell's values scatter about the glass's. Springs kept the hot anions from pairing. So fast a quench leaves more disorder than a real glass has, and the composition may really crystallise or unmix. VASP then calculated the cells in r²SCAN+rVV10 at one k-point, without spin. A cell counts as relaxed if no force is over 0.15 eV/Å. A learned potential proposes how the ions follow a strain or a field, and directions in which it slides are pinned. That can leave one cell's modulus a fifth too high. The moduli are Voigt's averages, an upper bound. Neighbours are counted within 1.32 times the cation's usual distance to its three nearest anions, and their means are over the cations. The mean bond length averages each kind of bond's median. The formation energy is from the elements' crystals and molecules, whose runs had their own cutoff and k-meshes, with no correction. The electrons' responses are plain r²SCAN's. The spectrum is of independent electrons on a finer mesh, with the empty bands raised by HSE06's shift. Tauc's line is fitted where α is 30,000 to 200,000 per cm, and no gap is given where it ends well below the cells' lowest transitions. The index is at 633 nm, from ε∞ in a finite field, with that spectrum's dispersion.", "check_against_measurements": {"summary": "Against measurements on dense films and bulk glasses of oxides and oxynitrides, this method's mean error, and its root-mean-square error in a change, were: density 1% low and 5% (45 cases); Young's modulus 18% low and 21% (29 cases); index 1% high and 3% (34 cases); dielectric constant κ 3% low and 37% (76 cases); Tauc gap 13% low and 23% (31 cases, and 1 with no value). Over amorphous materials of all sorts, they were 1% high and 2% for 50 bond lengths, and 1% high and 13% for 53 coordination numbers. No formation energy or thermal conductivity was compared.", "properties": {"density": {"bar": "met", "least_change_taken_as_resolved": "12%"}, "Young's modulus": {"bar": "missed, with an error in a change of 21% (23% among films), against a bar of 11% and 64% for predicting no change", "least_change_taken_as_resolved": "26%"}, "refractive index": {"bar": "missed, with an error in a change of 4.1% among films, against a bar of 3.5% and 19% for predicting no change", "least_change_taken_as_resolved": "7%"}, "dielectric constant κ": {"bar": "missed, with an error in a change of 37% (45% among films), against a bar of 15% and 90% for predicting no change", "least_change_taken_as_resolved": "57%"}, "Tauc gap": {"bar": "missed, with an error in a change of 23%, against a bar of 9% and 39% for predicting no change", "least_change_taken_as_resolved": "26%"}, "mean bond length": {"bar": "missed, with an error in a change of 2.7% among films, against a bar of 2% and 22% for predicting no change", "least_change_taken_as_resolved": "4%"}, "mean coordination number": {"bar": "missed, with an error in a change of 13% (15% among films), against a bar of 10% and 69% for predicting no change", "least_change_taken_as_resolved": "17%"}}}, "known_limit": "In the comparison with measurements, five of nine films with much La or Zr had a calculated κ of 1.6 to 1.8 times the measured one, though two of LaLuO₃ had a third too little. So a rise in κ that comes from adding either may not be real.", "atoms_in_the_cell": {"Hf": 10, "Nb": 4, "O": 68, "Zr": 19}, "density_g_per_cm3": 6.787, "youngs_modulus_gpa": 157.235, "mean_coordination": 6.758, "mean_bond_length_angstrom": 2.128, "formation_energy_ev_per_atom": -3.588, "bulk_modulus_gpa": 148.642, "shear_modulus_gpa": 59.392, "failures": [], "structure_from_the_learned_potential": {"cubic_cell_side_angstrom": 10.692, "positions_angstrom": {"Hf": [[6.006, 10.015, 10.404], [4.634, 8.614, 2.41], [9.982, 7.444, 0.167], [5.835, 9.934, 5.241], [2.562, 3.466, 0.219], [4.287, 1.403, 7.569], [9.106, 6.05, 3.311], [7.846, 8.859, 2.328], [2.772, 0.202, 10.468], [7.883, 1.527, 7.186]], "Nb": [[7.878, 7.92, 7.716], [6.316, 3.499, 3.461], [9.839, 3.969, 6.402], [10.085, 3.407, 0.76]], "O": [[8.159, 3.569, 7.338], [1.089, 7.693, 1.176], [8.86, 7.975, 3.934], [6.252, 8.36, 3.739], [10.315, 0.022, 3.809], [7.304, 5.462, 3.982], [4.483, 4.266, 0.007], [4.332, 9.915, 0.84], [9.855, 5.249, 0.022], [5.097, 4.542, 4.655], [8.443, 6.911, 9.305], [3.721, 7.233, 0.966], [0.586, 8.341, 4.517], [2.607, 8.932, 9.551], [2.957, 2.01, 9.294], [3.693, 3.407, 7.088], [0.667, 3.091, 9.954], [0.502, 5.912, 3.056], [0.802, 0.089, 9.671], [4.68, 5.756, 6.743], [0.689, 9.944, 6.491], [9.793, 5.172, 5.025], [9.476, 4.062, 2.48], [9.673, 1.544, 1.329], [2.159, 5.341, 0.828], [6.229, 8.159, 1.032], [7.3, 6.521, 6.751], [4.805, 6.527, 2.897], [7.261, 2.33, 2.142], [1.308, 4.12, 6.013], [4.864, 2.354, 3.429], [8.284, 0.671, 8.898], [9.696, 8.174, 7.108], [5.674, 2.814, 8.601], [2.403, 8.052, 7.274], [4.435, 10.545, 8.971], [2.692, 4.57, 3.507], [7.553, 9.264, 6.254], [10.272, 4.952, 7.883], [7.655, 10.475, 3.713], [10.579, 2.302, 7.216], [7.527, 2.667, 4.67], [5.862, 1.235, 0.016], [7.711, 10.217, 0.744], [6.29, 4.56, 1.708], [5.089, 8.174, 6.014], [6.089, 0.988, 6.499], [3.352, 1.859, 1.112], [4.406, 6.79, 9.261], [9.65, 9.04, 9.579], [1.894, 10.677, 1.644], [8.517, 6.977, 1.579], [0.634, 7.166, 9.278], [6.348, 8.786, 8.701], [6.555, 5.118, 9.697], [9.118, 0.644, 5.933], [1.989, 2.236, 4.142], [2.604, 4.778, 8.98], [2.119, 10.504, 4.342], [10.181, 2.585, 4.631], [2.934, 6.691, 4.906], [4.653, 10.336, 3.602], [2.288, 1.424, 6.904], [4.056, 10.233, 6.463], [9.806, 9.264, 1.478], [8.39, 3.195, 10.296], [2.752, 8.425, 3.125], [1.079, 3.199, 1.737]], "Zr": [[4.715, 4.696, 8.467], [6.353, 3.057, 0.127], [8.55, 4.907, 9.116], [0.742, 9.041, 8.386], [3.244, 4.789, 5.506], [0.807, 1.106, 5.466], [0.74, 3.919, 3.641], [9.466, 0.155, 10.46], [0.832, 9.356, 2.665], [2.466, 6.405, 2.628], [1.645, 3.091, 7.968], [9.509, 9.344, 5.365], [8.693, 1.489, 3.412], [5.486, 6.136, 0.718], [5.789, 6.473, 4.93], [4.261, 8.629, 7.97], [2.443, 6.757, 10.065], [3.251, 1.121, 3.039], [2.361, 8.691, 5.336]]}}, "structure_relaxed_by_dft": {"cubic_cell_side_angstrom": 10.679, "positions_angstrom": {"Hf": [[6.105, 10.133, 10.333], [4.611, 8.635, 2.334], [9.975, 7.431, 0.181], [5.826, 9.918, 5.188], [2.594, 3.469, 0.192], [4.237, 1.375, 7.522], [9.147, 6.097, 3.395], [7.82, 8.834, 2.36], [2.788, 0.198, 10.448], [7.572, 1.552, 7.427]], "Nb": [[7.839, 7.889, 7.715], [6.312, 3.58, 3.412], [9.758, 3.769, 6.346], [10.112, 3.418, 0.799]], "O": [[8.127, 3.542, 7.333], [1.059, 7.672, 1.203], [8.862, 8.021, 3.976], [6.224, 8.34, 3.695], [10.258, 0.05, 3.884], [7.297, 5.511, 3.948], [4.54, 4.186, 10.615], [4.398, 9.923, 0.775], [9.861, 5.245, 0.044], [5.111, 4.553, 4.639], [8.458, 6.877, 9.286], [3.705, 7.297, 0.924], [0.589, 8.359, 4.562], [2.617, 8.926, 9.519], [2.954, 2.004, 9.255], [3.703, 3.416, 7.089], [0.702, 3.104, 9.954], [0.541, 5.934, 3.12], [0.777, 0.077, 9.69], [4.687, 5.757, 6.743], [0.655, 9.994, 6.522], [9.762, 5.084, 5.048], [9.494, 4.097, 2.5], [9.716, 1.547, 1.39], [2.215, 5.344, 0.811], [6.268, 8.144, 0.994], [7.282, 6.477, 6.744], [4.798, 6.516, 2.802], [7.287, 2.378, 2.077], [1.328, 4.085, 5.932], [4.873, 2.398, 3.332], [7.918, 0.498, 9.101], [9.655, 8.228, 7.141], [5.803, 2.667, 8.407], [2.376, 8.007, 7.28], [4.453, 10.541, 8.928], [2.724, 4.554, 3.491], [7.476, 9.154, 6.217], [10.334, 4.745, 7.848], [7.624, 10.475, 3.789], [10.637, 2.223, 7.181], [7.542, 2.762, 4.589], [5.728, 1.324, 0.042], [7.658, 10.307, 0.918], [6.318, 4.61, 1.664], [5.023, 8.172, 5.964], [5.985, 0.954, 6.387], [3.288, 1.837, 1.085], [4.454, 6.72, 9.28], [9.603, 9.036, 9.602], [1.938, 10.591, 1.641], [8.562, 6.983, 1.633], [0.62, 7.155, 9.267], [6.315, 8.74, 8.69], [6.613, 5.01, 9.61], [8.853, 0.693, 6.159], [2.006, 2.233, 4.1], [2.627, 4.791, 8.963], [2.123, 10.48, 4.311], [10.172, 2.54, 4.64], [2.983, 6.673, 4.882], [4.65, 10.333, 3.565], [2.316, 1.461, 6.851], [3.97, 10.176, 6.455], [9.787, 9.303, 1.482], [8.484, 3.121, 10.213], [2.764, 8.411, 3.13], [1.11, 3.256, 1.742]], "Zr": [[4.773, 4.665, 8.434], [6.441, 3.069, 0.162], [8.633, 4.882, 9.073], [0.712, 9.044, 8.374], [3.252, 4.774, 5.495], [0.878, 1.11, 5.45], [0.76, 3.943, 3.678], [9.43, 0.13, 10.545], [0.822, 9.34, 2.714], [2.499, 6.393, 2.607], [1.628, 3.143, 7.954], [9.426, 9.45, 5.424], [8.657, 1.503, 3.395], [5.476, 6.184, 0.668], [5.772, 6.483, 4.926], [4.245, 8.632, 7.964], [2.445, 6.746, 10.017], [3.266, 1.127, 3.005], [2.404, 8.664, 5.338]]}}, "run_times": ["melt and quench on the learned potential PET-MAD-S 1.6 (with VASP's single points, to correct its pressure), 6 runs (100 to 104 atoms): 7,300 to 7,951 s each on 4 vCPUs (AMD EPYC).", "r²SCAN+rVV10 relaxation in VASP, 6 runs (100 to 104 atoms): 405 to 1,058 s each on 16 vCPUs (AMD EPYC, Intel Xeon).", "r²SCAN response to a field in VASP, 4 runs (100 to 104 atoms): 2,200 to 3,147 s each on 16 vCPUs (AMD EPYC).", "r²SCAN+rVV10 force constants in VASP, 4 runs (100 to 104 atoms): 587 to 880 s each on 16 vCPUs (AMD EPYC, Intel Xeon).", "r²SCAN+rVV10 elastic constants in VASP, 6 runs (100 to 104 atoms): 983 to 1,714 s each on 16 vCPUs (AMD EPYC, Intel Xeon).", "HSE06 levels in VASP, 4 runs (100 to 104 atoms): 319 to 620 s each on 16 vCPUs (AMD EPYC).", "r²SCAN optical spectrum in VASP, 4 runs (100 to 104 atoms): 980 to 1,721 s each on 16 vCPUs (AMD EPYC)."]}